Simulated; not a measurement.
{"formula": "Pd6PtGa2", "space_group": "Fmmm", "property": "plasma frequency and Fermi velocity", "method": {"name": "r²SCAN", "program": "The DFT code and BoltzTraP2 26.3.1", "known_error": "In our tests on 28 metals, its plasma frequencies missed the measured ones by 13% in the median and were mostly too high, most of all in the magnets Fe and FeSn, at 1.7 and 2.6 times the measured."}, "notes": ["BoltzTraP2 interpolated the bands from 259 irreducible k-points. The sums over the Fermi surface are at 300 K, without spin–orbit coupling. The plasma frequency is Drude's, unscreened. All electrons are taken to have one mean free path λ, which isn't calculated. Correlations that make electrons heavier are left out."], "values": {"plasma_frequency_eV": 5.57, "rms_fermi_velocity_1e5_m_per_s": 6.37, "resistivity_times_mean_free_path_1e-16_ohm_m2": 10.6, "lowest_plasma_frequency_eV": 5.19, "highest_plasma_frequency_eV": 5.89, "resistivity_times_mean_free_path_along_best_axis_1e-16_ohm_m2": 9.79, "resistivity_times_mean_free_path_along_worst_axis_1e-16_ohm_m2": 11.7}, "structure": {"cell": {"a": 4.076, "b": 10.538, "c": 12.404}, "sites": [["Pd", "8h", 0, 0.3313, 0], ["Pd", "16m", 0, 0.1533, 0.1742], ["Pt", "4a", 0, 0, 0], ["Ga", "8i", 0, 0, 0.3486]], "relaxed_in": "r²SCAN", "starting_structure": "a calculated one from the Alexandria database"}, "ground_state": {"method": "r²SCAN", "program": "dft", "energy_above_hull_meV_per_atom": 38, "magnetic_order": "none"}, "notes_on_the_results": {"notes": ["The plasma frequency is 5.89 eV along b, 5.61 along a and 5.19 along c, with a root mean square of 5.57. On their own k-mesh, these sums have 0.43 states per eV and atom at the Fermi level.", "The resistivity times λ is 9.79 × 10⁻¹⁶ Ω m² along b, 10.3 along a and 11.7 along c, with a harmonic mean of 10.6."]}, "run_times": {"this_property": ["r²SCAN single point with band energies (9 atoms, 375 k-points, bands at 121 k-points): 29 s on 4 vCPUs (AMD EPYC).", "r²SCAN single point with band energies, 2 runs (9 atoms, 375 k-points): 13 s (bands at 259 k-points) and 16 s (bands at 320 k-points) on 16 vCPUs (AMD EPYC).", "BoltzTraP2, band interpolation and Boltzmann transport, 2 runs (9 atoms, 6 bands): 9 s (121 irreducible k-points) and 10 s (259 irreducible k-points) on 4 vCPUs (AMD EPYC).", "Together these used 11 vCPU-minutes."]}}